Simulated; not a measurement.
{"formula": "La2RuIrP2O2", "space_group": "P-4m2", "property": "Mössbauer parameters", "of": {"nucleus": "193Ir"}, "method": {"name": "r²SCAN", "program": "dft", "known_error": "These runs use's own PAW data, which differ from the ground state's."}, "notes": ["Spin–orbit coupling is left out, which can move the gradients at and beside Ir. In our tests it moved some heavy elements' by next to nothing, and Bi's in Bi₂Se₃ by over half."], "values": {"sites": {"Ir": {"isomer_shift_mm_per_s": -0.27, "quadrupole_splitting_mm_per_s": 2.2, "Vzz_1e21_V_per_m2": 14.3, "asymmetry": 0, "Vzz_axis": "along c"}}}, "structure": {"cell": {"a": 4.027, "c": 8.574}, "sites": [["La", "2g", 0, 0.5, 0.3552], ["Ru", "1a", 0, 0, 0], ["Ir", "1b", 0.5, 0.5, 0], ["P", "2g", 0, 0.5, 0.8605], ["O", "1c", 0.5, 0.5, 0.5], ["O", "1d", 0, 0, 0.5]], "relaxed_in": "r²SCAN", "starting_structure": "a calculated one from the Open Quantum Materials Database"}, "ground_state": {"method": "r²SCAN", "program": "dft", "energy_above_hull_meV_per_atom": 0, "magnetic_order": "none"}, "notes_on_the_results": {"notes": ["The parameters are for atoms at rest. Velocities are for the γ ray of 73 keV. The splitting has the sign of eQVzz, for the ground level's tabulated quadrupole moment Q of +751 mb (Stone, IAEA, INDC(NDS)-0833, 2021).", "By Löwdin's projections in the DFT code, Ir's d orbitals hold 8.07 electrons, and dxy + dx²−y² − (dxz + dyz)/2 − dz² is −0.23, with z along the axis of Vzz. These counts move charge from anions to cations, so they compare only between sites with like neighbours, and to about 0.03 electron. A positive imbalance makes Vzz more positive, but uneven p orbitals, which aren't counted, often outweigh it.", "The isomer shift is against Ir metal, from the density at the nucleus by a straight line that is fitted to the measured shifts of 7 sites. So few sites make the known error itself unsure, and five of them are complex ions, which we calculated in salts of our own choice."]}, "run_times": {"this_property": ["r²SCAN single point with electric field gradients (8 atoms, 2,800 k-points): 63 s on 4 vCPUs (Intel Xeon).", "r²SCAN single point with electric field gradients on a coarser k-mesh as a check (8 atoms, 1,280 k-points): 32 s on 4 vCPUs (Intel Xeon).", "r²SCAN single point (8 atoms, 576 k-points): 33 s on 4 vCPUs (AMD EPYC).", "Together these used 8.5 vCPU-minutes."]}}